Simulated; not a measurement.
{"formula": "ZnGe14Si17", "space_group": "Pm", "property": "electric field gradients and quadrupole couplings", "method": {"name": "r²SCAN", "program": "dft", "known_error": "In our tests on 74 crystals, 83 quadrupole couplings of various elements lay typically 10% from the measured ones, and within 25% four times in five, though small ones can be far off."}, "notes": ["The gradients are for atoms at rest. Vzz is the tensor's principal value of largest size. A coupling is the size of eQVzz/h, for the isotope's tabulated quadrupole moment Q (Stone, IAEA, INDC(NDS)-0833, 2021). A site's number counts its element's sites in the structure's order."], "caution": "Some of these results are doubtful; see the notes after them.", "values": {"sites": {"Zn": {"Vzz_1e21_V_per_m2": -5.95, "asymmetry": 0.97, "isotope": "67Zn", "quadrupole_coupling_size_MHz": 17.5, "highest_NQR_line_MHz": 4.66}, "Ge1": {"Vzz_1e21_V_per_m2": -2.54, "asymmetry": 0.21, "isotope": "73Ge", "quadrupole_coupling_size_MHz": 12.0, "highest_NQR_line_MHz": 2.0}, "Ge2": {"Vzz_1e21_V_per_m2": 2.24, "asymmetry": 0.38, "isotope": "73Ge", "quadrupole_coupling_size_MHz": 10.6, "highest_NQR_line_MHz": 1.74}, "Ge3": {"Vzz_1e21_V_per_m2": 2.3, "asymmetry": 0.26, "isotope": "73Ge", "quadrupole_coupling_size_MHz": 10.9, "highest_NQR_line_MHz": 1.81}, "Ge4": {"Vzz_1e21_V_per_m2": -2.0, "asymmetry": 0.8, "isotope": "73Ge", "quadrupole_coupling_size_MHz": 9.46, "highest_NQR_line_MHz": 1.49}, "Ge5": {"Vzz_1e21_V_per_m2": -1.39, "asymmetry": 0.78, "isotope": "73Ge", "quadrupole_coupling_size_MHz": 6.6, "highest_NQR_line_MHz": 1.04}, "Ge6": {"Vzz_1e21_V_per_m2": 2.75, "asymmetry": 0.22, "isotope": "73Ge", "quadrupole_coupling_size_MHz": 13.0, "highest_NQR_line_MHz": 2.16}, "Ge7": {"Vzz_1e21_V_per_m2": 2.39, "asymmetry": 0.2, "isotope": "73Ge", "quadrupole_coupling_size_MHz": 11.3, "highest_NQR_line_MHz": 1.88}, "Ge8": {"Vzz_1e21_V_per_m2": 2.21, "asymmetry": 0.19, "isotope": "73Ge", "quadrupole_coupling_size_MHz": 10.5, "highest_NQR_line_MHz": 1.74}, "Ge9": {"Vzz_1e21_V_per_m2": 2.04, "asymmetry": 0.59, "isotope": "73Ge", "quadrupole_coupling_size_MHz": 9.65, "highest_NQR_line_MHz": 1.56}, "Ge10": {"Vzz_1e21_V_per_m2": 9.11, "asymmetry": 0.56, "isotope": "73Ge", "quadrupole_coupling_size_MHz": 43.2, "highest_NQR_line_MHz": 7.01}, "Ge11": {"Vzz_1e21_V_per_m2": -1.63, "asymmetry": 0.57, "isotope": "73Ge", "quadrupole_coupling_size_MHz": 7.75, "highest_NQR_line_MHz": 1.26}, "Ge12": {"Vzz_1e21_V_per_m2": -1.88, "asymmetry": 0.61, "isotope": "73Ge", "quadrupole_coupling_size_MHz": 8.89, "highest_NQR_line_MHz": 1.44}, "Ge13": {"Vzz_1e21_V_per_m2": -3.76, "asymmetry": 0.33, "isotope": "73Ge", "quadrupole_coupling_size_MHz": 17.8, "highest_NQR_line_MHz": 2.94}, "Ge14": {"Vzz_1e21_V_per_m2": 2.88, "asymmetry": 0.7, "isotope": "73Ge", "quadrupole_coupling_size_MHz": 13.7, "highest_NQR_line_MHz": 2.18}, "Si1": {"Vzz_1e21_V_per_m2": -0.83, "asymmetry": 0.82}, "Si2": {"Vzz_1e21_V_per_m2": -0.99, "asymmetry": 0.28}, "Si3": {"Vzz_1e21_V_per_m2": -0.8, "asymmetry": 0.17}, "Si4": {"Vzz_1e21_V_per_m2": 0.83, "asymmetry": 0.19}, "Si5": {"Vzz_1e21_V_per_m2": -1.98, "asymmetry": 0.91}, "Si6": {"Vzz_1e21_V_per_m2": 0.85, "asymmetry": 0.05}, "Si7": {"Vzz_1e21_V_per_m2": 0.87, "asymmetry": 0.32}, "Si8": {"Vzz_1e21_V_per_m2": 0.09, "asymmetry": 0.58}, "Si9": {"Vzz_1e21_V_per_m2": -2.56, "asymmetry": 0.36}, "Si10": {"Vzz_1e21_V_per_m2": -0.71, "asymmetry": 0.21}, "Si11": {"Vzz_1e21_V_per_m2": 0.75, "asymmetry": 0.37}, "Si12": {"Vzz_1e21_V_per_m2": 0.5, "asymmetry": 0.84}, "Si13": {"Vzz_1e21_V_per_m2": -0.77, "asymmetry": 0.05}, "Si14": {"Vzz_1e21_V_per_m2": 1.22, "asymmetry": 0.26}, "Si15": {"Vzz_1e21_V_per_m2": 0.68, "asymmetry": 0.45}, "Si16": {"Vzz_1e21_V_per_m2": 0.87, "asymmetry": 0.39}, "Si17": {"Vzz_1e21_V_per_m2": 1.78, "asymmetry": 0.85}}}, "structure": {"cell": {"a": 5.552, "b": 3.902, "c": 31.428, "beta": 90.04}, "sites": [["Zn", "1a", -0.0014, 0, -0.0004], ["Ge", "1a", 0.0101, 0, 0.8734], ["Ge", "1a", 0.0188, 0, 0.1267], ["Ge", "1a", 0.0219, 0, 0.3772], ["Ge", "1a", 0.7725, 0, 0.3127], ["Ge", "1a", 0.774, 0, 0.5631], ["Ge", "1b", 0.2617, 0.5, 0.2489], ["Ge", "1b", 0.2628, 0.5, 0.4989], ["Ge", "1b", 0.2639, 0.5, 0.7474], ["Ge", "1b", 0.2719, 0.5, 0.8749], ["Ge", "1b", 0.2768, 0.5, 0.9995], ["Ge", "1b", 0.5111, 0.5, 0.3134], ["Ge", "1b", 0.5116, 0.5, 0.5634], ["Ge", "1b", 0.5246, 0.5, 0.0644], ["Ge", "1b", 0.5226, 0.5, 0.8108], ["Si", "1a", 0.0118, 0, 0.7477], ["Si", "1a", 0.0107, 0, 0.2491], ["Si", "1a", 0.0119, 0, 0.4994], ["Si", "1a", 0.0213, 0, 0.6261], ["Si", "1a", 0.7643, 0, 0.9359], ["Si", "1a", 0.7617, 0, 0.1886], ["Si", "1a", 0.7633, 0, 0.4386], ["Si", "1a", 0.7649, 0, 0.6863], ["Si", "1a", 0.7733, 0, 0.0639], ["Si", "1a", 0.7732, 0, 0.8095], ["Si", "1b", 0.2643, 0.5, 0.626], ["Si", "1b", 0.2695, 0.5, 0.1266], ["Si", "1b", 0.2727, 0.5, 0.3769], ["Si", "1b", 0.5199, 0.5, 0.1872], ["Si", "1b", 0.5211, 0.5, 0.6858], ["Si", "1b", 0.5216, 0.5, 0.4375], ["Si", "1b", 0.5272, 0.5, 0.937]], "relaxed_in": "r²SCAN", "starting_structure": "a calculated one from the Open Quantum Materials Database"}, "ground_state": {"method": "r²SCAN", "program": "dft", "energy_above_hull_meV_per_atom": 52, "magnetic_order": "none"}, "notes_on_the_results": {"notes": ["At Ge1, Ge2, Ge3, Ge4, Ge5, Ge6, Ge7, Ge8, Ge9, Ge10, Ge11, Ge12, Ge13, Ge14, Si1, Si2, Si3, Si4, Si5, Si6, Si7, Si8, Si9, Si10, Si11, Si12, Si13, Si14, Si15, Si16 and Si17, a coarser mesh of k-points may change the gradient by up to a quarter, or by 0.04 × 10²¹ V/m² where it is small.", "Where the asymmetry is near 1, Vzz's sign and axis say little."]}, "run_times": {"this_property": ["r²SCAN single point with electric field gradients, 2 runs (32 atoms): 37 s (80 k-points) and 67 s (140 k-points) on 16 vCPUs (AMD EPYC)."]}}